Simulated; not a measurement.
{"formula": "Ca2Au6In3", "space_group": "Cmmm", "property": "electric field gradients and quadrupole couplings", "method": {"name": "r²SCAN", "program": "dft", "known_error": "These runs use's own PAW data, which differ from the ground state's."}, "notes": ["The gradients are for atoms at rest. Vzz is the tensor's principal value of largest size. A coupling is the size of eQVzz/h, for the isotope's tabulated quadrupole moment Q (Stone, IAEA, INDC(NDS)-0833, 2021). A site's number counts its element's sites in the structure's order.", "Spin–orbit coupling is left out, which can move the gradients at and beside Au and In. In our tests it moved some heavy elements' by next to nothing, and Bi's in Bi₂Se₃ by over half.", "At Ca, In1 and In2, a coarser mesh of k-points may change the gradient by up to a quarter, or by 0.04 × 10²¹ V/m² where it is small."], "caution": "Some of these results are doubtful; see the notes after them.", "values": {"sites": {"Ca": {"Vzz_1e21_V_per_m2": -1.67, "asymmetry": 0.47, "isotope": "43Ca", "quadrupole_coupling_size_MHz": 1.65, "highest_NQR_line_MHz": 0.345}, "Au1": {"Vzz_1e21_V_per_m2": 14.6, "asymmetry": 0.01, "Vzz_axis": "along c", "isotope": "197Au", "quadrupole_coupling_size_MHz": 193, "highest_NQR_line_MHz": 96.6}, "Au2": {"Vzz_1e21_V_per_m2": 15.7, "asymmetry": 0.93, "Vzz_axis": "along c", "isotope": "197Au", "quadrupole_coupling_size_MHz": 207, "highest_NQR_line_MHz": 118}, "In1": {"Vzz_1e21_V_per_m2": 21.2, "asymmetry": 0.56, "isotope": "115In", "quadrupole_coupling_size_MHz": 396, "highest_NQR_line_MHz": 64.3}, "In2": {"Vzz_1e21_V_per_m2": 4.09, "asymmetry": 0.65, "isotope": "115In", "quadrupole_coupling_size_MHz": 76.4, "highest_NQR_line_MHz": 12.3}}}, "structure": {"cell": {"a": 9.431, "b": 13.297, "c": 3.967}, "sites": [["Ca", "4g", 0.1981, 0, 0], ["Au", "4j", 0, 0.1095, 0.5], ["Au", "8q", 0.1971, 0.3445, 0.5], ["In", "2c", 0.5, 0, 0.5], ["In", "4i", 0, 0.2654, 0]], "relaxed_in": "r²SCAN", "starting_structure": "a calculated one from the Alexandria database"}, "ground_state": {"method": "r²SCAN", "program": "dft", "energy_above_hull_meV_per_atom": 109, "magnetic_order": "none"}, "notes_on_the_results": {"notes": ["At Au1, a coarser mesh of k-points changes the gradient by 6%.", "By Löwdin's projections in the DFT code, Au1's d orbitals hold 9.69 electrons, and dxy + dx²−y² − (dxz + dyz)/2 − dz² is +0.01, with z along the axis of Vzz; Au2's d orbitals hold 9.69 electrons, and dxy + dx²−y² − (dxz + dyz)/2 − dz² is −0.02, with z along the axis of Vzz. These counts move charge from anions to cations, so they compare only between sites with like neighbours, and to about 0.03 electron. A positive imbalance makes Vzz more positive, but uneven p orbitals, which aren't counted, often outweigh it.", "The gradient at Au1 and Au2 is less sure than the known error says. Those of linear gold(I) were 11 to 38% too small, and those of square-planar gold(III) up to 1.9 mm/s off, most of all where the measured one is near zero.", "Where the asymmetry is near 1, Vzz's sign and axis say little."]}, "run_times": {"this_property": ["r²SCAN single point with electric field gradients (11 atoms, 784 k-points): 42 s on 4 vCPUs (Intel Xeon).", "r²SCAN single point with electric field gradients on a coarser k-mesh as a check (11 atoms, 360 k-points): 36 s on 4 vCPUs (Intel Xeon).", "r²SCAN single point (11 atoms, 360 k-points): 1.8 min on 4 vCPUs (Intel Xeon).", "Together these used 12 vCPU-minutes."]}}